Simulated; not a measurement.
{"formula": "SeO2", "space_group": "Cc", "property": "refractive index and optical absorption", "method": {"name": "r²SCAN+rVV10 by independent particles, moved to HSE06's gap, without excitons, local fields, phonons or spin–orbit coupling", "program": "dft", "known_error": "In our tests on 54 crystals with direct gaps over 1.2 eV, it missed the refractive index measured below the gap by 3% on average, while Abbe numbers were about a quarter too high, and absorption near the edge was often only half the measured."}, "notes": ["Local fields would lower the index and the absorption most for light polarised perpendicular to its chains.", "The remaining notes are on the crystal's structure and ground state.", "The gap in r²SCAN+rVV10 is typically 20 to 30% too narrow, by our tests."], "caution": "The crystal's structure or ground state is in some doubt; see the notes after the results.", "values": {"refractive_index_at_long_wavelengths": 1.95, "electronic_permittivity": 3.79, "refractive_index_at_589_nm": 2.0, "refractive_index_at_589_nm_by_polarisation": {"at 28° from c": 1.88, "at 56° from a": 2.05, "along b": 2.06}, "birefringence_at_long_wavelengths": 0.153, "birefringence_at_589_nm": 0.175, "abbe_number": 25, "onset_of_direct_absorption_at_1_per_μm_eV": 4.7, "onset_above_band_gap_eV": 0.31, "onset_of_direct_absorption_at_10_per_μm_eV": 4.92, "direct_absorption_at_589_nm_per_μm": 0, "efficiency_of_an_ideal_solar_cell_0.5_μm_thick_by_direct_absorption_percent": 0.0}, "measured": ["Measured on SeO2 (P42/mbc): refractive index 1.76 (at 589 nm).", "Measured on SeO2 (P42/mbc): refractive index 1.76 (at 589 nm, in the basal plane).", "Measured on SeO2 (P42/mbc): size of the birefringence 0.03 (at 589 nm)."], "structure": {"cell": {"a": 7.86, "b": 13.473, "c": 4.002, "beta": 118.87}, "sites": [["Se", "4a", 0, 0.143, 0], ["Se", "4a", 0.0481, 0.3786, 0.2075], ["O", "4a", -0.0029, 0.255, 0.2801], ["O", "4a", 0.2513, 0.346, 0.1241], ["O", "4a", 0.3918, 0.0973, 0.2674], ["O", "4a", 0.4857, 0.4327, 0.7954]], "relaxed_in": "r²SCAN+rVV10", "starting_structure": "a calculated one from the Alexandria database"}, "ground_state": {"method": "r²SCAN+rVV10", "program": "dft", "energy_above_hull_meV_per_atom": 59, "magnetic_order": "none"}, "notes_on_the_results": {"notes": ["Every transition is moved up by 1.03 eV, which makes the least direct gap 4.70 eV, as in HSE06. The band gap in HSE06 is 4.40 eV, and without phonons nothing is absorbed between the two.", "The transition across r²SCAN+rVV10's least direct gap, at Γ, is allowed: its Kane energy 2|p|²/m is 1.09 eV, as a mean over polarisations.", "Some polarisation reaches 1 per μm at 4.70 eV, and at 4.86 eV all of them do, a spread of 0.16 eV. The first polarisation lies along b and the last at 29° from c, 90° apart.", "Up to 12 eV, the mean ε₂, smoothed by 0.1 eV, has peaks of 4.4 at 5.4 eV, 4.9 at 6.1 eV, 4.4 at 7.5 eV and 3.3 at 9.1 eV.", "The onsets share the error of HSE06's gap. In our tests on crystals other than halides to which it gave 4 to 6 eV, HSE06 missed 14 measured band gaps by 0.4 eV on average, nearly always too narrow, and 28 edges of absorption by as much, either way.", "The remaining notes are on the crystal's structure and ground state.", "The crystal lies 59 meV per atom above another structure of this formula, a measured one (COD 9008418) in space group P4_2/mbc."]}, "run_times": {"this_property": ["HSE06 single point with band energies (12 atoms, 36 k-points, bands at 5 k-points): 19 s on 16 vCPUs (AMD EPYC).", "r²SCAN+rVV10 single point with independent-particle optics (12 atoms, 96 k-points, 48-point k-mesh for the optics, 95 bands, k·p interpolation between the k-points): 47 s on 4 vCPUs (AMD EPYC).", "r²SCAN+rVV10 single point with independent-particle optics (12 atoms, 96 k-points, 1 k-point for the optics, 23 empty bands): 46 s on 4 vCPUs (AMD EPYC).", "Together these used 11 vCPU-minutes."]}}